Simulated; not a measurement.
{"material": "amorphous SiO₂/largely crystalline HfO₂ with an oxide layer of 50% Dy and 50% Ra", "family": "dipole layers between amorphous silica and largely crystalline hafnia", "design": {"dopant": "Dy", "codopant": "Ra", "share": 50}, "added_cations_1e14_per_cm2": {"Dy": 3.63, "Ra": 3.63}, "method": "Learned potentials made this structure. NEP89 quenched the two films, and PET-MAD relaxed them, and then, with every mass set to 25 u, melted the middle of the stack at 5000 K, held it at 3200 K for 4.5 ps, cooled it to 1400 K in 9 ps and then to 100 K, and relaxed it. r²SCAN in our DFT code at 500 eV (PAW, Γ point, dipole correction) then relaxed it for up to 12 steps, towards 0.12 eV/Å. Atoms tagged 0 stayed where the potentials put them, and those tagged 2 moved as one body. The undoped stacks' and crystalline oxides' values were calculated beforehand in our DFT code, with the same PAW files. A threshold shift is the vacuum step of a blank, which is the same stack with a layer of HfO₂, less this stack's. The learned potential is poor for open 4f shells, so it melted Y in place of Dy, and only the DFT relaxation tells the two apart. There Dy is trivalent, with its 4f electrons held in the core, so their levels are left out of the gap.", "check_against_measurements": "This method missed its check: for six elements, differences between mean shifts were 0.32 V off, where 0.25 was allowed and predicting no change gives 0.44. That supports a large change's direction, and not its size. The other quantities are unchecked. Measured with Dy alone, in other stacks: about −0.25 V from a 1 nm cap, of which an unknown share reached the interface (Van Elshocht et al., Journal of Vacuum Science and Technology B 27, 209, 2009). No measured shift was compared for Ra.", "limits": "There is no silicon channel, gate metal or fixed charge, and the layer was put at the interface by hand. The potentials have no explicit long-range electrostatics. PET-MAD's energies favour large dipoles more than r²SCAN's do, so it probably exaggerates differences between layers. The slab's free faces can set its gap. The melt's height is fixed by an assumed volume for each oxide, which the added thickness mostly repeats.", "note": "This is one small glass. Its step scatters from glass to glass by 0.6 to 1.2 V, depending on the layer, so only the mean of many is a prediction. A state's shares are as our DFT code divides it among the atoms, and another division would give other shares.", "caution": "Some of these results are doubtful; see the notes after them.", "zero_of_the_shifts": "The blank only adds HfO₂ to HfO₂, which should shift nothing, yet its vacuum step lies 0.26 ± 0.05 V from that of the stack with no layer, for an unknown cause. So the zero of these shifts is unsure by about that much, and those from the blank were mostly more negative than the measured ones.", "threshold_shift_of_all_cells_V": {"mean": -0.805, "standard_error": 0.084, "cells": 126, "mean_from_the_stack_with_no_layer": -0.534}, "r2SCAN": {"vacuum_step_hafnia_less_silica_eV": -0.62, "slab_gap_eV": 4.47, "highest_filled_state_shares": {"O": 0.92, "Si": 0.0, "Hf": 0.03, "Ra": 0.04, "Dy": 0.01}, "lowest_empty_state_shares": {"O": 0.47, "Si": 0.01, "Hf": 0.49, "Ra": 0.02, "Dy": 0.01}, "threshold_shift_V": -1.082, "largest_force_left_eV_per_angstrom": 0.083, "dopants": {"Dy": {"effective_coordination_number": 4.61, "oxygen_bond_angstrom": 2.229, "share_of_its_oxygens_on_Si": 0.56, "share_of_its_oxygens_on_Hf": 0.38}, "Ra": {"effective_coordination_number": 6.11, "oxygen_bond_angstrom": 2.803, "share_of_its_oxygens_on_Si": 0.27, "share_of_its_oxygens_on_Hf": 0.68}}, "Si_O_Si_bridges": 44, "oxygens_on_one_Si": 8, "O_O_bonds": 0}, "structure_from_the_learned_potentials": {"cell_angstrom": [10.5, 10.5, 30.0], "elements": "O O O O O Si Si Si Si O Si Si O O O O O O O O Si Si O O Si Si O O O O Si O O Si Si O O Si O O Si Si Si Si O Si O O O O O O Si Si O O O Si O O O O O Si O O O O O Si O O Hf O Hf Hf Hf Hf O O O O O O O O O O O Hf O O O O O O O O O O O O O O Hf Hf Hf O O O O O Hf Hf Hf O O O O O Hf Hf Hf Hf Hf Hf O Hf O Hf Hf O O O O O Hf Hf O O Hf O O O Ra Dy Dy O O O Ra O O Ra O O Ra O O Dy O Dy", "tags": "011010011110010011100101011000111100001111111011100001110000000000111001221111211121211221222121121212211212212121211212122122221122111121222112111111111111111111", "positions_angstrom": [[1.5, 6.109, 8.811], [0.13, 1.432, 11.827], [2.201, 1.471, 10.103], [9.453, 1.032, 5.484], [9.083, 9.767, 12.436], [4.208, 8.184, 6.489], [9.647, 2.476, 6.279], [9.077, 6.096, 11.407], [2.576, 8.201, 10.758], [3.668, 9.464, 10.792], [7.246, 4.328, 9.777], [3.072, 6.487, 8.677], [7.533, 4.379, 8.18], [9.74, 6.277, 12.854], [8.498, 3.562, 5.865], [2.8, 2.696, 7.803], [2.044, 3.234, 12.069], [2.218, 2.565, 14.613], [5.364, 7.533, 12.21], [9.347, 2.106, 7.842], [7.524, 4.675, 6.594], [2.442, 0.971, 14.341], [7.769, 8.031, 7.923], [1.352, 0.074, 15.078], [6.704, 9.218, 7.952], [0.402, 7.245, 9.097], [7.664, 6.951, 11.572], [3.265, 4.152, 5.719], [8.193, 6.123, 6.209], [9.105, 8.671, 5.683], [1.699, 1.698, 11.618], [6.284, 5.19, 12.922], [9.135, 0.439, 9.983], [6.572, 1.881, 11.39], [9.963, 10.041, 5.995], [0.976, 9.902, 5.476], [5.645, 8.907, 6.767], [2.952, 1.328, 8.668], [5.821, 0.448, 11.156], [3.996, 4.214, 13.689], [6.162, 6.26, 11.674], [2.413, 3.792, 13.546], [9.242, 0.618, 11.601], [5.576, 3.838, 13.482], [9.891, 6.84, 10.254], [2.338, 2.895, 6.246], [8.009, 1.605, 12.058], [3.433, 6.906, 10.209], [6.062, 5.378, 10.295], [3.351, 7.867, 7.842], [0.69, 3.065, 6.114], [9.98, 10.101, 7.617], [4.397, 5.188, 6.357], [4.933, 10.177, 10.036], [5.874, 9.079, 9.345], [3.953, 0.525, 14.777], [5.934, 4.643, 6.154], [2.359, 10.478, 6.091], [3.961, 5.355, 7.925], [3.424, 9.337, 5.669], [2.252, 0.192, 7.723], [2.692, 1.472, 5.496], [4.458, 0.77, 8.931], [8.807, 7.499, 6.816], [10.143, 7.243, 7.679], [4.354, 6.725, 5.742], [1.307, 8.47, 9.744], [8.544, 4.683, 10.735], [6.775, 2.796, 10.066], [9.003, 0.622, 8.399], [7.481, 0.161, 7.969], [1.615, 5.033, 14.121], [3.969, 5.046, 24.095], [5.119, 3.295, 24.52], [8.418, 8.585, 20.184], [5.517, 3.447, 19.16], [0.187, 6.897, 18.353], [6.784, 8.777, 16.349], [10.369, 3.304, 24.524], [9.131, 10.5, 19.943], [4.333, 5.382, 19.24], [3.668, 0.133, 19.694], [2.677, 3.302, 24.471], [9.316, 8.29, 18.333], [5.44, 5.046, 22.706], [9.21, 3.159, 20.101], [9.472, 5.22, 18.552], [5.439, 8.548, 22.704], [10.366, 10.303, 24.519], [5.545, 10.173, 19.248], [7.924, 10.302, 24.47], [7.966, 8.551, 22.512], [5.44, 1.549, 22.701], [5.223, 10.119, 17.263], [2.675, 10.299, 24.467], [6.747, 10.251, 20.902], [1.591, 4.989, 18.637], [2.719, 1.554, 22.512], [9.463, 6.85, 20.487], [2.717, 8.553, 22.507], [1.308, 1.755, 18.678], [5.116, 10.298, 24.517], [5.114, 6.796, 24.519], [3.835, 3.046, 20.174], [5.755, 6.832, 18.99], [1.305, 10.304, 22.994], [2.369, 1.552, 20.331], [7.968, 5.05, 22.514], [10.365, 6.8, 24.52], [1.603, 8.294, 18.776], [7.923, 6.804, 24.47], [0.554, 6.85, 16.399], [6.558, 3.298, 22.994], [7.999, 1.538, 20.451], [1.308, 3.304, 22.996], [1.468, 10.286, 20.92], [6.887, 6.792, 20.736], [7.969, 1.554, 22.513], [6.507, 1.541, 19.009], [7.926, 3.302, 24.471], [2.68, 4.919, 20.361], [3.967, 8.547, 24.092], [9.218, 8.551, 24.098], [8.288, 5.156, 20.325], [6.554, 6.798, 22.995], [9.221, 5.05, 24.098], [2.673, 6.803, 24.463], [3.972, 1.548, 24.095], [1.936, 6.761, 20.862], [0.152, 3.448, 18.688], [6.556, 10.299, 22.994], [0.189, 8.553, 22.708], [6.879, 5.023, 18.772], [6.775, 3.379, 20.874], [6.892, 8.655, 18.732], [4.999, 3.042, 17.303], [9.221, 1.553, 24.099], [2.617, 8.67, 20.405], [0.191, 1.557, 22.708], [2.718, 5.048, 22.51], [1.303, 6.802, 22.991], [7.528, 0.164, 16.183], [4.462, 8.252, 19.669], [0.189, 5.052, 22.706], [2.845, 9.314, 16.807], [5.734, 1.43, 15.982], [1.021, 7.065, 14.104], [9.748, 2.914, 17.078], [3.039, 7.717, 14.837], [5.579, 2.66, 12.384], [3.521, 5.275, 16.374], [1.379, 3.379, 20.841], [2.48, 0.726, 12.694], [9.93, 0.279, 17.031], [6.278, 3.347, 14.829], [5.95, 9.054, 14.536], [8.341, 4.977, 16.067], [8.191, 7.802, 15.316], [2.156, 8.026, 12.294], [4.062, 8.89, 13.367], [5.636, 7.079, 16.998], [7.69, 8.413, 13.312]]}, "structure_after_r2SCAN": {"cell_angstrom": [10.5, 10.5, 30.0], "elements": "O O O O O Si Si Si Si O Si Si O O O O O O O O Si Si O O Si Si O O O O Si O O Si Si O O Si O O Si Si Si Si O Si O O O O O O Si Si O O O Si O O O O O Si O O O O O Si O O Hf O Hf Hf Hf Hf O O O O O O O O O O O Hf O O O O O O O O O O O O O O Hf Hf Hf O O O O O Hf Hf Hf O O O O O Hf Hf Hf Hf Hf Hf O Hf O Hf Hf O O O O O Hf Hf O O Hf O O O Ra Dy Dy O O O Ra O O Ra O O Ra O O Dy O Dy", "tags": "011010011110010011100101011000111100001111111011100001110000000000111001221111211121211221222121121212211212212121211212122122221122111121222112111111111111111111", "positions_angstrom": [[1.5, 6.109, 8.811], [0.132, 1.494, 11.798], [2.172, 1.494, 10.065], [9.453, 1.032, 5.484], [9.13, 9.808, 12.422], [4.208, 8.184, 6.489], [9.647, 2.476, 6.279], [9.054, 6.115, 11.393], [2.56, 8.244, 10.721], [3.666, 9.488, 10.752], [7.227, 4.346, 9.771], [3.072, 6.487, 8.677], [7.533, 4.379, 8.18], [9.652, 6.292, 12.861], [8.498, 3.562, 5.865], [2.8, 2.696, 7.803], [2.044, 3.307, 11.989], [2.242, 2.628, 14.527], [5.38, 7.614, 12.12], [9.347, 2.106, 7.842], [7.524, 4.675, 6.594], [2.527, 1.036, 14.274], [7.769, 8.031, 7.923], [1.487, 0.07, 14.984], [6.704, 9.218, 7.952], [0.409, 7.251, 9.094], [7.662, 7.011, 11.462], [3.265, 4.152, 5.719], [8.193, 6.123, 6.209], [9.105, 8.671, 5.683], [1.702, 1.763, 11.584], [6.292, 5.261, 12.826], [9.135, 0.451, 9.976], [6.57, 1.913, 11.383], [9.963, 10.041, 5.995], [0.976, 9.902, 5.476], [5.645, 8.907, 6.767], [2.952, 1.328, 8.668], [5.833, 0.472, 11.145], [3.992, 4.312, 13.599], [6.158, 6.331, 11.588], [2.413, 3.869, 13.471], [9.258, 0.659, 11.594], [5.566, 3.927, 13.42], [9.93, 6.833, 10.266], [2.338, 2.895, 6.246], [8.012, 1.637, 12.037], [3.419, 6.93, 10.202], [6.05, 5.421, 10.222], [3.351, 7.867, 7.842], [0.69, 3.065, 6.114], [9.98, 10.101, 7.617], [4.397, 5.188, 6.357], [4.946, 10.189, 10.038], [5.881, 9.086, 9.344], [4.048, 0.634, 14.68], [5.934, 4.643, 6.154], [2.359, 10.478, 6.091], [3.961, 5.355, 7.925], [3.424, 9.337, 5.669], [2.252, 0.192, 7.723], [2.692, 1.472, 5.496], [4.458, 0.77, 8.931], [8.807, 7.499, 6.816], [10.143, 7.243, 7.679], [4.354, 6.725, 5.742], [1.31, 8.498, 9.678], [8.524, 4.7, 10.72], [6.76, 2.812, 10.044], [9.003, 0.622, 8.399], [7.481, 0.161, 7.969], [1.588, 5.1, 14.019], [4.011, 5.274, 23.933], [5.161, 3.523, 24.358], [8.411, 8.825, 20.002], [5.501, 3.652, 19.008], [0.131, 7.138, 18.181], [6.882, 8.933, 16.287], [10.411, 3.533, 24.362], [9.138, 10.723, 19.76], [4.317, 5.573, 19.082], [3.648, 0.331, 19.553], [2.719, 3.53, 24.309], [9.23, 8.508, 18.084], [5.482, 5.274, 22.544], [9.194, 3.366, 19.916], [9.452, 5.444, 18.378], [5.481, 8.776, 22.542], [10.408, 10.532, 24.357], [5.52, 10.367, 19.112], [7.966, 10.53, 24.308], [8.008, 8.78, 22.35], [5.482, 1.777, 22.539], [5.271, 10.293, 17.154], [2.717, 10.527, 24.305], [6.772, 10.454, 20.748], [1.579, 5.225, 18.481], [2.761, 1.782, 22.35], [9.463, 7.102, 20.277], [2.759, 8.781, 22.345], [1.33, 2.016, 18.514], [5.158, 10.526, 24.355], [5.156, 7.024, 24.357], [3.829, 3.266, 20.042], [5.733, 7.018, 18.842], [1.347, 10.532, 22.832], [2.367, 1.783, 20.156], [8.01, 5.278, 22.352], [10.407, 7.029, 24.358], [1.493, 8.575, 18.65], [7.965, 7.033, 24.308], [0.632, 7.047, 16.26], [6.6, 3.526, 22.832], [7.999, 1.751, 20.277], [1.35, 3.533, 22.834], [1.464, 10.532, 20.78], [6.891, 6.998, 20.591], [8.011, 1.782, 22.351], [6.49, 1.742, 18.878], [7.968, 3.53, 24.309], [2.664, 5.142, 20.191], [4.009, 8.775, 23.93], [9.26, 8.779, 23.936], [8.28, 5.371, 20.132], [6.596, 7.026, 22.833], [9.263, 5.279, 23.936], [2.715, 7.031, 24.301], [4.014, 1.776, 23.933], [1.935, 6.988, 20.708], [0.138, 3.684, 18.507], [6.598, 10.528, 22.832], [0.231, 8.781, 22.546], [6.862, 5.224, 18.618], [6.785, 3.599, 20.721], [6.861, 8.836, 18.62], [4.955, 3.173, 17.196], [9.263, 1.782, 23.937], [2.584, 8.912, 20.236], [0.233, 1.785, 22.546], [2.76, 5.276, 22.348], [1.345, 7.03, 22.829], [7.579, 0.302, 16.073], [4.41, 8.45, 19.481], [0.231, 5.28, 22.544], [3.016, 9.2, 16.679], [5.769, 1.558, 15.897], [1.032, 7.148, 14.032], [9.808, 3.142, 16.886], [3.099, 7.652, 14.639], [5.578, 2.712, 12.353], [3.44, 5.347, 16.283], [1.378, 3.609, 20.697], [2.524, 0.807, 12.62], [10.077, 0.447, 16.904], [6.296, 3.482, 14.757], [5.98, 9.127, 14.458], [8.371, 5.102, 15.81], [8.22, 7.895, 15.214], [2.104, 8.119, 12.234], [4.087, 8.946, 13.317], [5.604, 7.291, 16.88], [7.68, 8.462, 13.246]]}, "notes_on_the_results": {"known_limit": "Where our DFT code holds a lanthanide's 4f shell in the core, it uses pslibrary's PAW files with an added f projector. That projector was set by agreement with VASP, so a repeat in VASP isn't wholly independent. "}, "run_times": ["melt and quench of 2 cells with the learned potential PET-MAD, 64 runs (162 atoms): 3,016 to 5,166 s each on 4 vCPUs (AMD EPYC, Intel Xeon).", "r²SCAN relaxation in our DFT code, 126 runs (162 atoms): 286 to 3,027 s each on 16 vCPUs (AMD EPYC, Intel Xeon).", "HSE06 single point in our DFT code, 4 runs (162 atoms): 567 to 840 s each on 16 vCPUs (AMD EPYC)."]}